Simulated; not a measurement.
{"material": "amorphous Ga₇Se₉₃", "nominal_atomic_percent": {"Ga": 7.0, "Se": 93.0}, "how_its_cells_were_made": "A learned potential (a NEP) cooled 6 melts of about 101 atoms (starting temperature 1200 K) at 0.7 K/ps, under 0.3 GPa, and another, PET-MAD, annealed them. VASP, in r²SCAN+rVV10 without spin, then relaxed each glass's atoms and volume at 0 K. The melts were cooled under a load, which was chosen to bring six trial glasses near their measured densities. So fast a quench leaves more disorder than a real glass has, and the composition may really crystallise or unmix.", "cell": "Number 3 of 6. One cell's values scatter about the glass's.", "atoms_in_the_cell": {"Ga": 8, "Se": 95}, "structure": {"method": "A learned potential's quench, last relaxed in r²SCAN+rVV10 by our DFT code.", "cubic_cell_side_angstrom": 14.493, "positions_angstrom": {"Ga": [[12.92, 8.34, 4.05], [3.41, 5.34, 5.47], [0.96, 9.22, 1.37], [0.85, 6.89, 13.64], [12.17, 4.75, 3.72], [1.12, 6.04, 2.86], [10.54, 6.56, 6.23], [0.03, 6.01, 6.57]], "Se": [[0.56, 12.25, 7.38], [1.24, 10.03, 6.93], [0.5, 0.12, 13.48], [11.34, 12.41, 7.0], [0.49, 12.07, 3.97], [11.94, 0.96, 11.64], [9.18, 8.12, 14.49], [0.64, 9.07, 8.99], [6.25, 2.48, 11.92], [12.71, 3.13, 12.05], [12.16, 10.59, 3.62], [5.81, 5.65, 6.1], [12.75, 7.74, 6.4], [12.68, 14.29, 13.57], [7.67, 3.74, 0.57], [8.15, 7.11, 1.97], [10.58, 10.95, 5.35], [2.64, 8.11, 0.16], [13.34, 9.68, 0.34], [5.81, 4.76, 8.2], [13.73, 8.53, 12.82], [0.71, 2.39, 14.39], [10.35, 4.28, 8.83], [5.72, 0.35, 12.75], [3.8, 11.95, 12.1], [6.27, 8.91, 7.63], [6.08, 2.54, 3.83], [13.94, 6.24, 10.31], [4.84, 11.29, 14.11], [9.21, 5.06, 1.79], [1.41, 5.73, 11.54], [4.55, 8.72, 4.37], [3.68, 12.59, 1.16], [10.32, 0.79, 5.46], [11.83, 6.83, 2.59], [8.49, 0.48, 9.69], [0.3, 13.2, 1.92], [4.91, 10.15, 6.15], [9.71, 6.53, 8.52], [11.21, 4.09, 13.59], [8.95, 7.98, 5.09], [6.34, 13.17, 6.03], [11.79, 14.2, 4.05], [4.37, 3.83, 11.67], [4.31, 0.41, 9.42], [8.14, 1.66, 7.66], [11.15, 11.08, 12.06], [8.73, 0.76, 0.28], [9.5, 13.34, 13.65], [14.47, 5.42, 0.84], [0.84, 8.4, 3.62], [5.6, 8.28, 12.21], [13.26, 1.38, 3.24], [6.43, 12.04, 10.24], [1.2, 2.21, 10.15], [1.5, 11.6, 0.62], [2.22, 6.92, 6.82], [5.93, 6.57, 13.77], [4.07, 5.17, 13.6], [10.74, 8.83, 11.64], [9.7, 5.36, 12.25], [3.45, 5.71, 3.13], [8.5, 9.26, 7.06], [7.24, 13.14, 3.76], [6.1, 0.9, 6.69], [0.19, 0.73, 8.55], [11.44, 1.2, 7.56], [2.53, 8.95, 10.35], [4.63, 12.65, 8.81], [8.92, 3.84, 10.66], [10.68, 4.33, 5.51], [2.37, 13.56, 6.62], [2.48, 1.83, 3.31], [8.07, 10.14, 14.35], [6.41, 0.39, 0.48], [5.78, 3.92, 1.97], [1.9, 10.57, 11.96], [3.05, 3.09, 6.33], [4.52, 0.75, 3.5], [6.0, 9.69, 2.62], [8.67, 9.43, 10.52], [7.67, 10.82, 3.75], [3.66, 3.73, 8.49], [2.78, 12.44, 4.56], [2.73, 2.38, 0.95], [12.8, 11.66, 10.42], [13.6, 1.91, 6.85], [9.59, 11.7, 0.84], [12.1, 10.64, 8.48], [8.39, 12.69, 9.13], [2.42, 0.39, 10.95], [11.96, 2.93, 2.1], [14.49, 4.6, 4.56], [7.26, 7.59, 10.64], [13.9, 4.66, 8.57]]}}, "density": {"method": "The volume that VASP's r²SCAN+rVV10 gave after the learned potential's quench.", "known_error": "It was about 4% under the measured density in 32 chalcogenide glasses and films.", "g_per_cm3": 4.4}, "thermal_conductivity": {"method": "Calculated by the harmonic theory of Allen and Feldman, in r²SCAN+rVV10 without spin, by our plane-wave PAW DFT code. That relaxed the cell's atoms again at its volume, to 0.003 eV/Å, and found its force constants by perturbation theory, at 420 eV and Γ. They were interpolated to 4×4×4 wavevectors. The long-ranged forces of the Born charges are left out in this cell, where the filled and empty levels at that k-point, which may be a defect's, lie within 0.5 eV, and the levels there are smeared by 0.05 eV. A mode's diffusivity sums its couplings to the others by the heat flux, and we gave that sum's delta function a Gaussian's standard deviation of 0.32 meV, which is four spacings of the lower half of the modes. The modes have Bose–Einstein statistics, and the structure is frozen at every temperature. Anharmonicity, the long free paths of sound waves, any electrons' heat and a film's interfaces are left out.", "known_error": "It usually reads low, and it failed its check on changes. For about 35 chalcogenide glasses and films at room temperature, it gave a median of about 0.75 of the measured value, and 0.6 to 1.15 for eight in ten. Most bulk selenides read about 0.7, as did Ge₂Sb₂Te₅, the best-measured film, while one laboratory's films and two Te-rich glasses mostly read high. It followed the changes among bulk Ge–Ga–Se glasses, but among like tellurides it did worse than assuming none. Other temperatures are unchecked, and many such glasses soften or crystallise below 600 K.", "at_300_k_w_per_m_k": 0.142, "along_x_y_and_z_at_300_k_w_per_m_k": [0.123, 0.153, 0.15], "by_temperature_w_per_m_k": {"100 K": 0.131, "150 K": 0.137, "200 K": 0.14, "250 K": 0.141, "300 K": 0.142, "400 K": 0.143, "500 K": 0.143, "600 K": 0.144}}, "run_times": ["r²SCAN+rVV10 relaxation, perturbation theory and Allen–Feldman sums in our DFT code (103 atoms): 4,261 s on 16 vCPUs (AMD EPYC)."]}